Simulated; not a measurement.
{"formula": "Sc2GeO5", "space_group": "C2/c", "property": "Seebeck coefficient against doping and temperature", "of": {"carriers": "holes"}, "method": {"name": "Boltzmann equation at a constant relaxation time, on r²SCAN's bands with spin–orbit coupling", "program": "The DFT code and BoltzTraP2 26.3.1", "known_error": "In our only tests with gaps over 1 eV in r²SCAN, on three oxides and TiCoSb, whose gaps reach 2.2 eV, it fell short of all 14 measured coefficients, typically by a third. Our checks add no k-points between the lines that a note describes, so a value can occasionally be off by several times what they show, above all where many bands cross near an edge, as in a supercell."}, "notes": ["Each mass is that of one parabolic band with as many holes and the same conductivity or Seebeck coefficient.", "The values without an axis are for grains of all orientations side by side. In so low a symmetry the axes are the conductivity's principal ones, which are found anew at each doping and temperature.", "While one sign of carrier conducts, the coefficient depends on how the relaxation time changes with energy, and not on its length. The second set of values has scattering in proportion to the density of states, which in doped crystals missed measurements by more, nearly always falling short, and sometimes had the wrong sign.", "Doping only moves the Fermi level in the static crystal's bands, which is crude at 10²¹ per cm³. Phonon drag and polarons are left out, and whether the crystal can be so doped or so heated isn't calculated.", "The remaining notes are on the crystal's structure and ground state.", "A crystal with this formula and space group has been made, but this one began from another, predicted structure, and needn't have the same arrangement of atoms.", "The gap in r²SCAN is typically 20 to 30% too narrow, by our tests."], "caution": "Some of these results are doubtful; see the notes after them.", "structure": {"cell": {"a": 13.959, "b": 6.533, "c": 10.139, "beta": 120.41}, "sites": [["Sc", "8f", 0.0476, 0.2521, -0.0041], ["Sc", "8f", 0.1384, 0.3808, 0.3477], ["Ge", "8f", 0.1824, 0.1022, 0.8117], ["O", "8f", 0.0108, 0.4025, 0.3894], ["O", "8f", 0.0748, 0.0344, 0.6302], ["O", "8f", 0.131, 0.3058, 0.8701], ["O", "8f", 0.1981, 0.3346, 0.1933], ["O", "8f", 0.2028, 0.0902, 0.4412]], "relaxed_in": "r²SCAN", "starting_structure": "a calculated one from the Alexandria database"}, "values": {"net_doping_per_cm3": [1e+18, 1e+19, 1e+20, 1e+21], "seebeck_coefficient_microvolt_per_K": {"300 K": [740, 542, 343, 140], "600 K": [785, 587, 388, 188], "900 K": [824, 626, 427, 230]}, "seebeck_coefficient_with_scattering_by_density_of_states_microvolt_per_K": {"300 K": [739, 541, 342, 143], "600 K": [780, 582, 383, 181], "900 K": [808, 610, 411, 211]}, "seebeck_coefficient_by_axis_microvolt_per_K": {"best conducting": {"300 K": [737, 538, 339, 131], "600 K": [762, 564, 365, 160], "900 K": [792, 593, 394, 193]}, "second": {"300 K": [780, 582, 385, 206], "600 K": [874, 675, 477, 280], "900 K": [896, 697, 498, 298]}, "third": {"300 K": [736, 538, 340, 156], "600 K": [822, 624, 426, 233], "900 K": [870, 672, 474, 278]}}, "conductivity_over_relaxation_time_1e18_per_ohm_m_s": {"300 K": [0.004, 0.04, 0.4, 3.5], "600 K": [0.0027, 0.027, 0.27, 2.4], "900 K": [0.0019, 0.019, 0.19, 1.8]}, "conductivity_over_relaxation_time_by_axis_1e18_per_ohm_m_s": {"best conducting": {"300 K": [0.01, 0.1, 1.0, 8.9], "600 K": [0.0061, 0.061, 0.6, 5.2], "900 K": [0.0038, 0.038, 0.38, 3.4]}, "second": {"300 K": [0.001, 0.01, 0.1, 0.98], "600 K": [0.0012, 0.012, 0.12, 1.3], "900 K": [0.0013, 0.013, 0.13, 1.3]}, "third": {"300 K": [0.001, 0.01, 0.098, 0.81], "600 K": [0.00077, 0.0077, 0.077, 0.74], "900 K": [0.00068, 0.0068, 0.068, 0.66]}}, "fermi_level_below_the_valence_band_top_eV": {"300 K": [-0.18, -0.12, -0.06, 0.01], "600 K": [-0.4, -0.28, -0.16, -0.03], "900 K": [-0.63, -0.45, -0.27, -0.09]}, "conductivity_mass_in_electron_masses": {"300 K": [7.0, 7.0, 7.0, 7.9], "600 K": [10, 10, 11, 12], "900 K": [14, 14, 15, 16]}, "seebeck_mass_in_electron_masses": {"300 K": [6.8, 6.8, 6.7, 5.5], "600 K": [4.8, 4.8, 4.7, 4.3], "900 K": [4.3, 4.3, 4.3, 4.1]}, "highest_power_factor_over_relaxation_time_1e10_W_per_m_K2_s": {"300 K": 7.8, "600 K": 8.6, "900 K": 9.5}, "doping_at_that_power_factor_per_cm3": {"300 K": 5e+20, "600 K": 9e+20, "900 K": 1e+21}, "seebeck_coefficient_at_that_power_factor_microvolt_per_K": {"300 K": 195, "600 K": 195, "900 K": 230}, "gap_of_these_bands_eV": 5.04}, "ground_state": {"method": "r²SCAN", "program": "dft", "energy_above_hull_meV_per_atom": 44, "magnetic_order": "none"}, "notes_on_the_results": {"notes": ["The holes are so heavy that they may hop rather than move in bands, which the calculation assumes.", "The bands have a gap of 5.04 eV, against a gap of 5.04 eV without spin–orbit coupling.", "Within 0.3 eV of their top, the valence bands have maxima at the zone-boundary point k = (0.5, 0.5, 0) (one valley), at the zone-boundary point k = (0, 0, 0.5) (one valley, 0.07 eV lower), at a point near k = (1, 0.14, 0) (2 valleys, 0.18 eV lower), at Γ (one valley, 0.20 eV lower) and further off at other points. Here k is in the reciprocal axes of the conventional cell. Valleys with a barrier of under 15 meV between them count as one. Where two bands cross, the interpolation can make the crossing look like a valley.", "The sums count the calculated bands' states within 1.2 eV of the band edges, with BoltzTraP2's limit on the Fermi function's argument (fd._FD_XMAX) set to 60. For the second set, our script finds the mean squared velocity at each energy in bins of 0.005 meV, on up to eight randomly shifted k-meshes.", "BoltzTraP2 interpolated the bands from 179 k-points that symmetry leaves distinct, and misses further points near the edges by about 2 meV. The crystal's lattice planes lie up to 8.7 Å apart, so each k-point near a band edge was put on a line of 12 across the zone, at right angles to those planes. As a check, the sums were repeated with lines of half as many, and with a Fourier series that is smoother from one line to the next, each time with other random shifts. That changes the given tables of Seebeck coefficients and conductivities by 3% or less, with a coefficient's size taken as at least 86 μV/K and at most 500.", "The highest power factor is sought among the dopings of 10¹⁷ to 10²¹ per cm³ that give the coefficient the carriers' own sign, and leave the Fermi level within 0.5 eV of the gap. At 900 K it is still rising at one of those limits.", "The remaining notes are on the crystal's structure and ground state.", "The crystal lies 44 meV per atom above another structure of this formula, one from the Materials Project in space group C2/c too but with its atoms arranged differently."]}, "run_times": {"this_property": ["r²SCAN+SOC single point with band energies, 2 runs (32 atoms, 30 k-points): 61 s (bands at 34 k-points) and 75 s (bands at 46 k-points) on 16 vCPUs (Intel Xeon).", "r²SCAN+SOC single point with band energies (32 atoms, 30 k-points, bands at 141 k-points): 8.6 min on 16 vCPUs (Intel Xeon).", "BoltzTraP2, band interpolation and Boltzmann transport, 3 runs (32 atoms, 40 bands): from 38 s to 63 s (both of those: 179 irreducible k-points) on 4 vCPUs (AMD EPYC), summing to 2.5 min.", "BoltzTraP2, band interpolation and search for valleys (32 atoms, 40 bands, 44 irreducible k-points): 3 s on 4 vCPUs (AMD EPYC).", "Together these used 3.1 vCPU-hours."]}}